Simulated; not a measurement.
{"formula": "K2TlGaBr4", "space_group": "P2/m", "property": "electric field gradients and quadrupole couplings", "method": {"name": "r²SCAN+rVV10", "program": "dft", "known_error": "In our tests on 74 crystals, 83 quadrupole couplings of various elements lay typically 10% from the measured ones, and within 25% four times in five, though small ones can be far off."}, "notes": ["The gradients are for atoms at rest. Vzz is the tensor's principal value of largest size. A coupling is the size of eQVzz/h, for the isotope's tabulated quadrupole moment Q (Stone, IAEA, INDC(NDS)-0833, 2021). A site's number counts its element's sites in the structure's order.", "Spin–orbit coupling is left out, which can move the gradients at and beside Tl. In our tests it moved some heavy elements' by next to nothing, and Bi's in Bi₂Se₃ by over half.", "We haven't compared a gradient at Tl with measurement, so the known error doesn't cover it.", "The remaining notes are on the crystal's structure and ground state.", "Without spin–orbit coupling, the gap in r²SCAN+rVV10 of a halide of Tl or Pb is typically about 10% too narrow.", "With spin–orbit coupling a gap in r²SCAN+rVV10 is usually too narrow, so it needn't be nearer the real one than the gap without."], "structure": {"cell": {"a": 7.964, "b": 4.581, "c": 7.945, "beta": 109.36}, "sites": [["K", "1a", 0, 0, 0], ["K", "1f", 0, 0.5, 0.5], ["Tl", "1e", 0.5, 0.5, 0], ["Ga", "1g", 0.5, 0, 0.5], ["Br", "2m", 0.2486, 0, 0.7408], ["Br", "2n", 0.2547, 0.5, 0.26]], "relaxed_in": "r²SCAN+rVV10", "starting_structure": "a calculated one from the Alexandria database"}, "values": {"sites": {"K1": {"Vzz_1e21_V_per_m2": -0.21, "asymmetry": 0.69, "isotope": "39K", "quadrupole_coupling_size_MHz": 0.312, "highest_NQR_line_MHz": 0.168}, "K2": {"Vzz_1e21_V_per_m2": 0.3, "asymmetry": 0.65, "isotope": "39K", "quadrupole_coupling_size_MHz": 0.431, "highest_NQR_line_MHz": 0.23}, "Tl": {"Vzz_1e21_V_per_m2": -0.98, "asymmetry": 0.09}, "Ga": {"Vzz_1e21_V_per_m2": 0.141, "asymmetry": 0.25, "isotope": "69Ga", "quadrupole_coupling_size_MHz": 0.583, "highest_NQR_line_MHz": 0.294}, "Br1": {"Vzz_1e21_V_per_m2": 2.11, "asymmetry": 0.29, "Vzz_axis": "along its bonds to Ga and K", "isotope": "79Br", "quadrupole_coupling_size_MHz": 15.8, "highest_NQR_line_MHz": 8.0}, "Br2": {"Vzz_1e21_V_per_m2": -2.09, "asymmetry": 0.17, "Vzz_axis": "along its bonds to K and Tl", "isotope": "79Br", "quadrupole_coupling_size_MHz": 15.6, "highest_NQR_line_MHz": 7.84}}}, "ground_state": {"method": "r²SCAN+rVV10", "program": "dft", "energy_above_hull_meV_per_atom": 84, "magnetic_order": "none"}, "notes_on_the_results": {"notes": ["By Löwdin's projections, Br1's p orbital along the axis of Vzz holds 1.85 electrons, and the two across it 1.86 each on average; Br2's p orbital along the axis of Vzz holds 1.86 electrons, and the two across it 1.85 each on average. These counts move charge from anions to cations, so they compare only between sites with like neighbours, and to about 0.03 electron. In our tests an imbalance of under 0.2 electron followed the gradient poorly."]}, "run_times": {"this_property": ["r²SCAN+rVV10 single point with electric field gradients (8 atoms, 128 k-points): 34 s on 4 vCPUs (Intel Xeon).", "r²SCAN+rVV10 single point (8 atoms, 128 k-points): 44 s on 4 vCPUs (Intel Xeon).", "Together these used 5.2 vCPU-minutes."]}}